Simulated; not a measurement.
{"formula": "Sc6IrZn5", "space_group": "Cmmm", "property": "plasma frequency and Fermi velocity", "method": {"name": "r²SCAN", "program": "The DFT code and BoltzTraP2 26.3.1", "known_error": "In our tests on 28 metals, its plasma frequencies missed the measured ones by 13% in the median and were mostly too high, most of all in the magnets Fe and FeSn, at 1.7 and 2.6 times the measured."}, "notes": ["BoltzTraP2 interpolated the bands from 7476 irreducible k-points. The sums over the Fermi surface are at 300 K, without spin–orbit coupling. The plasma frequency is Drude's, unscreened. All electrons are taken to have one mean free path λ, which isn't calculated. Correlations that make electrons heavier are left out."], "structure": {"cell": {"a": 4.657, "b": 13.949, "c": 6.676}, "sites": [["Sc", "4k", 0, 0, 0.242], ["Sc", "8n", 0, 0.3373, 0.2459], ["Ir", "2b", 0.5, 0, 0], ["Zn", "2c", 0.5, 0, 0.5], ["Zn", "4i", 0, 0.1693, 0], ["Zn", "4j", 0, 0.1678, 0.5]], "relaxed_in": "r²SCAN", "starting_structure": "a calculated one from the Alexandria database"}, "values": {"plasma_frequency_eV": 3.39, "rms_fermi_velocity_1e5_m_per_s": 3.72, "resistivity_times_mean_free_path_1e-16_ohm_m2": 16.5, "lowest_plasma_frequency_eV": 3.01, "highest_plasma_frequency_eV": 3.8, "resistivity_times_mean_free_path_along_best_axis_1e-16_ohm_m2": 13.4, "resistivity_times_mean_free_path_along_worst_axis_1e-16_ohm_m2": 20.6}, "ground_state": {"method": "r²SCAN", "program": "dft", "energy_above_hull_meV_per_atom": 0, "magnetic_order": "none"}, "notes_on_the_results": {"notes": ["The plasma frequency is 3.80 eV along a, 3.33 along b and 3.01 along c, with a root mean square of 3.39. On their own k-mesh, these sums have 0.58 states per eV and atom at the Fermi level.", "The resistivity times λ is 13.4 × 10⁻¹⁶ Ω m² along a, 17.1 along b and 20.6 along c, with a harmonic mean of 16.5."]}, "run_times": {"this_property": ["r²SCAN single point with band energies, 15 runs (12 atoms, 192 k-points): from 9 s (bands at 70 k-points) to 56 s (bands at 1,869 k-points) on 16 vCPUs, summing to 7.8 min.", "BoltzTraP2, band interpolation and Boltzmann transport, 5 runs (12 atoms, 6 bands): from 3 s (70 irreducible k-points) to 49 s (2,800 irreducible k-points) on 4 vCPUs (AMD EPYC), summing to 69 s.", "BoltzTraP2, band interpolation and Boltzmann transport (12 atoms, 6 bands, 7,476 irreducible k-points): 3.5 min on 32 vCPUs (AMD EPYC).", "Together these used 4.0 vCPU-hours."]}}